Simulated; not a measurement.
{"formula": "Nd3Si2O8Cl", "space_group": "C2/c", "property": "lattice thermal conductivity", "of": {"temperature_K": 300}, "method": {"name": "the phonons' Boltzmann equation with three-phonon, four-phonon and isotope scattering, and wave-like tunnelling between branches, on forces from r²SCAN", "program": "Our DFT code, phono3py 4.13 and FourPhonon 1.3, with our own scripts for the force constants", "known_error": "In our test of r²SCAN near 300 K on 44 crystals that are bonded in three dimensions, it lay typically 13% above single crystals' measured values and 50% above polycrystals', and one in ten was off by a factor of 2."}, "notes": ["The conductivity is a mean over directions, for the perfect lattice as it is at 0 K, whether or not that survives to this temperature.", "The force constants were fitted to the forces in 70 randomly displaced supercells, with Born charges found by perturbation theory in our DFT code with r²SCAN.", "The strongest bonds set the cubic forces' share, which says little of a loosely held atom.", "The carriers' medians are weighted by the heat that each mode carries, and that of the free path needn't be the product of the other two. These medians follow whichever modes still carry the heat, so more scattering can raise them.", "Branches are counted from the lowest at each wavevector.", "The phonons' mesh has 210 wavevectors, and a listed mode's share of the heat is that of all its equivalent wavevectors together. The modes nearest Γ also stand for the longer waves that the mesh misses, so their shares, and those of the lowest frequencies, depend on the mesh.", "Tunnelling between branches is in the conductivity, and is left out of the shares of the heat and of the medians.", "The 4f levels of Nd, which scatter phonons and hold heat in a real crystal, are left out.", "An element's sites are numbered in the order in which the structure lists them.", "Wavevectors q are in the reciprocal axes of the conventional cell.", "Our tests of these vibrations against measurement had no crystal with a partly filled 4f shell in the core.", "The remaining notes are on the crystal's structure and ground state.", "Nd is calculated as trivalent, with its 4f electrons held in the core, so their moment and levels are left out. Its PAW file is pslibrary's, regenerated with an added f projector that was set by agreement with VASP.", "The gap in r²SCAN is usually too narrow, but the 4f levels that are left out, above all Pr's and Tb's, can really lie inside a wide gap, and make the real one narrower still."], "values": {"conductivity_W_per_m_K": 1.8, "conductivity_by_axis_W_per_m_K": {"a": 1.6, "b": 1.8, "c": 2.0}, "principal_conductivities_W_per_m_K": [1.5, 1.8, 2.0], "isotopically_pure_conductivity_W_per_m_K": 1.8, "conductivity_in_100_nm_grains_W_per_m_K": 1.5, "conductivity_by_axis_within_one_100_nm_grain_W_per_m_K": {"a": 1.3, "b": 1.4, "c": 1.7}, "frequency_below_which_heat_is_carried_in_100_nm_grains_cm-1": {"50%": 65, "90%": 421}, "percent_of_heat_by_the_lowest_three_branches_in_100_nm_grains": 44, "lattice_thermal_diffusivity_mm2_per_s": 0.82, "isochoric_heat_capacity_MJ_per_m3_K": 2.15, "heat_carriers": {"median_free_path_nm": 16, "median_speed_km_per_s": 2.6, "median_lifetime_ps": 5.2, "percent_of_heat_capacity_that_carries_half_the_heat": 0.49}, "frequency_below_which_heat_is_carried_cm-1": {"50%": 47, "90%": 318}, "percent_of_heat_by_frequency_cm-1": {"0 to 100": 73, "100 to 200": 12, "200 to 300": 5, "300 to 400": 2, "400 to 500": 3, "500 to 600": 3, "over 600": 3}, "percent_of_heat_by_branch": {"1": 16, "2": 24, "3": 15, "4": 2, "5": 8, "6": 2, "7 to 84": 32}, "modes_that_carry_the_most_heat": [{"branch": 3, "at": "q = (0, 1/7, 0)", "equivalent_wavevectors": 2, "frequency_cm-1": 43, "speed_km_per_s": 5.5, "lifetime_ps": 14, "percent_of_heat": 5.4}, {"branch": 2, "at": "q = (0, 1/7, 0)", "equivalent_wavevectors": 2, "frequency_cm-1": 24, "speed_km_per_s": 3.2, "lifetime_ps": 38, "percent_of_heat": 5.0}, {"branch": 3, "at": "q = (1/3, 0, 0)", "equivalent_wavevectors": 2, "frequency_cm-1": 42, "speed_km_per_s": 5.2, "lifetime_ps": 12, "percent_of_heat": 4.4}, {"branch": 2, "at": "q = (0, 0, 1/5)", "equivalent_wavevectors": 2, "frequency_cm-1": 25, "speed_km_per_s": 3.2, "lifetime_ps": 30, "percent_of_heat": 4.1}, {"branch": 2, "at": "q = (0, 1/7, 1/5)", "equivalent_wavevectors": 4, "frequency_cm-1": 34, "speed_km_per_s": 3.0, "lifetime_ps": 15, "percent_of_heat": 3.2}, {"branch": 1, "at": "q = (1/3, 0, 0)", "equivalent_wavevectors": 2, "frequency_cm-1": 24, "speed_km_per_s": 2.9, "lifetime_ps": 22, "percent_of_heat": 2.7}, {"branch": 1, "at": "q = (0, 1/7, 0)", "equivalent_wavevectors": 2, "frequency_cm-1": 23, "speed_km_per_s": 3.0, "lifetime_ps": 23, "percent_of_heat": 2.7}, {"branch": 2, "at": "q = (1/3, 1/7, 0)", "equivalent_wavevectors": 4, "frequency_cm-1": 35, "speed_km_per_s": 3.1, "lifetime_ps": 11, "percent_of_heat": 2.5}], "heat_capacity_weighted_anharmonic_linewidth_percent_of_frequency": 3.4, "cubic_forces_at_classical_thermal_displacements_percent_of_harmonic": 14, "four_phonon_percent_of_heat_carrying_phonons_scattering": 13, "tunnelling_percent_of_conductivity": 23}, "structure": {"cell": {"a": 14.138, "b": 6.423, "c": 8.778, "beta": 98.27}, "sites": [["Nd", "4e", 0, 0.0729, 0.25], ["Nd", "8f", 0.1861, 0.394, 0.672], ["Si", "8f", 0.1583, 0.0536, 0.0259], ["O", "8f", 0.0773, 0.1265, 0.5334], ["O", "8f", 0.1452, 0.2375, 0.1464], ["O", "8f", 0.1541, 0.1127, 0.8458], ["O", "8f", 0.238, 0.4416, 0.419], ["Cl", "4e", 0, 0.5234, 0.25]], "relaxed_in": "r²SCAN", "starting_structure": "a measured one from the Crystallography Open Database"}, "ground_state": {"method": "r²SCAN", "program": "our DFT code", "energy_above_hull_meV_per_atom": 0, "magnetic_order_without_4f_moments": "none"}, "notes_on_the_results": {"notes": ["The direction of the lowest principal value lies 17° from the normal to b and c.", "The conductivity would be 15% higher without four-phonon scattering, and unchanged in the relaxation-time approximation.", "Our own correction for the longest sound waves, which phono3py's mesh samples poorly, gives 15% of the conductivity.", "The grains' walls are taken to scatter every phonon. The conductivity in grains includes 0.41 W/(m K) of tunnelling, which was calculated again with the walls' scattering added to the modes' widths. The values by axis within one grain include tunnelling.", "Tunnelling isn't calculated again for the mean values without four-phonon scattering and with one isotope of each element, but is held at 0.41 W/(m K).", "By the fitted force constants, the lowest optical mode at Γ is 57 cm⁻¹, moving the atoms mostly along c, with 90% of its kinetic energy on Cl; and the lowest mode of the waves that double the cell, at the zone-boundary point q = (1, 0, 0), is 48 cm⁻¹, with 67% of its kinetic energy on Cl and 19% on Nd (14% on Nd2). A mode can be low because its atoms are heavy, so these shares needn't show which atom is held most loosely.", "A separate calculation of its harmonic spectrum, by frozen waves, found no imaginary mode at its own wavevectors."]}, "run_times": {"this_property": ["Drawing of randomly displaced supercells: 4 s on 4 vCPUs (AMD EPYC).", "Our DFT code, r²SCAN single point, 70 runs: from 10 s (84 atoms, 4 k-points) to 64 s (140 atoms, 6 k-points) on 16 vCPUs, summing to 29 min.", "Our DFT code, r²SCAN single point, 4 runs (84 atoms, 2 k-points): 43 to 53 s each on 4 vCPUs (Intel Xeon), summing to 3.2 min.", "Our DFT code, r²SCAN DFPT permittivity and Born charges with their ground state (28 atoms, 30 k-points): 3.0 min on 16 vCPUs (Intel Xeon).", "phono3py and FourPhonon, phonon Boltzmann transport with three-phonon scattering and randomly sampled four-phonon processes, after a fit of force constants to given forces (28 atoms, 210 three-phonon q-points): 8.5 min on 16 vCPUs (AMD EPYC).", "Together these used 11 vCPU-hours."]}}